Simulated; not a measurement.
{"formula": "Li3P7", "space_group": "P2_12_12_1", "property": "point defect", "of": {"defect": "Ge on P's site", "site": ["P", "4a", 0.0339, 0.9436, 0.566]}, "method": {"name": "HSE06 supercell at one k-point, with the atoms held where r²SCAN left them after a search in PBEsol, and corrected for its size", "program": "VASP 6.6.1, with our DFT code for the band gap and the permittivities, and pydefect 0.10.1 for the correction", "known_error": "Only two deep acceptors' levels were checked, which were 0.06 and 0.13 eV deeper than measured; it binds localised holes less deeply than our study in r²SCAN, by up to 2 eV in the widest gaps."}, "notes": ["Charges from +1 to −1 were calculated, in a supercell of 80 atoms whose images lie 12.4 Å apart. There, at one mean-value k-point, away from Γ, VASP relaxed eleven defect structures with PBEsol, and then, with r²SCAN, the best at each charge that the defect held. A relaxation stops, often at its first step in the second functional, once it is predicted to gain under 4 meV more in the first or 8 meV in the second, and that gain is counted. One that runs out of steps may have up to 50 meV left. The size correction (after Kumagai and Oba) uses a static permittivity of 9.1 to 10.4 by axis. Of three sites it is on the one that is lowest at a charge of −1, by 0.16 and 0.63 eV in PBEsol. Its other charges were started only there, and on another site its levels may differ. Of the seven sites that P has, only three were calculated.", "Only the nearest neighbours are listed, so longer bonds may be left out.", "The remaining notes are on the crystal's structure and ground state.", "The gap in r²SCAN is typically 20 to 30% too narrow, by our tests."], "caution": "Some of these results are doubtful; see the notes after them.", "values": {"host_band_gap_eV": 2.54, "stable_charges": [0, -1], "further_charges_may_be_stable": true, "transition_levels": [{"charges": "0/-1", "above_valence_band_eV": 0.45, "below_conduction_band_eV": 2.09}]}, "structure": {"cell": {"a": 7.625, "b": 9.831, "c": 10.536}, "sites": [["Li", "4a", 0.0703, 0.0255, 0.0147], ["Li", "4a", 0.0977, 0.801, 0.8093], ["Li", "4a", 0.1508, 0.6929, 0.3161], ["P", "4a", 0.0334, 0.9298, 0.2343], ["P", "4a", 0.0339, 0.9436, 0.566], ["P", "4a", 0.0945, 0.6334, 0.0048], ["P", "4a", 0.1265, 0.2816, 0.0046], ["P", "4a", 0.1366, 0.0483, 0.3882], ["P", "4a", 0.1841, 0.4287, 0.6178], ["P", "4a", 0.218, 0.3747, 0.1805]], "relaxed_in": "r²SCAN", "starting_structure": "a calculated one from the Materials Project"}, "ground_state": {"method": "r²SCAN", "program": "our DFT code", "energy_above_hull_meV_per_atom": 3, "magnetic_order": "none"}, "notes_on_the_results": {"notes": ["VASP then ran HSE06 on three of the defect's structures and on the perfect cell, with the atoms held. Those are the states that were stable in r²SCAN or might become so, and the hybrid hasn't tested any other charge. The valence-band top is the perfect cell's highest level, moved by r²SCAN's step from its k-point to the true top, and the gap of 2.5 eV is HSE06's by our DFT code.", "As the Fermi level rises through the gap, the defect's charge goes from 0 to −1. (0/−1) lies 0.45 eV above the valence-band top and 2.09 eV below the conduction-band bottom. No positive state was found to be stable in the gap (but no starting structure put a second hole into the first one's distortion).", "Counting from the valence-band top, the study from r²SCAN's energies, in the same gap, has (0/−1) at 0.66 eV. That study's energy at a charge of 0 isn't plain r²SCAN's, whose self-interaction tends to spread a carrier. The trapped hole's energy is taken from its orbital, as calculated in the same structure without that carrier.", "At a charge of −1, it has 3 P at 2.32 to 2.46 Å, where P had 3 P at 2.14 to 2.28 Å. At a charge of 0, with one unpaired electron and 71% of the atoms' spin on two P and one Ge, it has 3 P at 2.36 to 2.47 Å, where P had 3 P at 2.14 to 2.28 Å.", "With self-interaction taken out, the study in r²SCAN traps a hole 0.66 eV from the valence-band top, at a charge of 0. Methods can differ by half an eV or more on such a carrier, even on one structure.", "HSE06 often makes so wide a gap too narrow, by a few tenths of an eV or, in the widest, by over 2 eV, so levels may lie further from one edge or both than is given, and one just inside the true gap may be missed."]}, "run_times": {"this_property": ["Our DFT code, r²SCAN single point (40 atoms, 3×3×3 k-mesh): 8 s on 16 vCPUs (AMD EPYC).", "Our DFT code, HSE06 single point with band energies (40 atoms, 3×3×3 k-mesh, bands at 3 k-points): 4.7 min on 32 vCPUs (AMD EPYC).", "Our DFT code, r²SCAN single point with band energies (40 atoms, 36 k-points, bands at 4 k-points): 13 s on 16 vCPUs (AMD EPYC).", "Our DFT code, r²SCAN DFPT Γ-point phonons, permittivity and Born charges with their ground state (40 atoms, 24 k-points, further k-points of its own for the field's response): 3.8 min on 16 vCPUs (AMD EPYC).", "pydefect, finite-size charge corrections, 31 runs: 2 to 4 s each on 4 vCPUs (AMD EPYC), summing to 95 s.", "Its runs, timed or not, include those on the perfect crystal, and the semilocal search for the defect's structures."]}}